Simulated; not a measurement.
{"formula": "RuOF", "space_group": "P4_2/m", "property": "band gap", "method": {"name": "HSE06, without phonons or spin–orbit coupling", "program": "dft", "known_error": "In our one test on a magnet of a 4d or 5d metal HSE06's gap was about 2 eV wider than the measured one, and in 44 magnetic insulators of 3d metals it missed by 0.7 eV on average."}, "notes": ["Whether the gap is direct is judged in the zone of the magnetic cell, which is twice as large as the crystal's primitive cell and folds its bands.", "An atomic sphere holds only a third to three quarters of a 4d or 5d ion's spin.", "The remaining notes are on the crystal's structure and ground state.", "r²SCAN can choose the wrong magnetic order, or give one to a crystal that really has none."], "caution": "The crystal's structure or ground state is in some doubt; see the notes after the results.", "values": {"band_gap_eV": 1.78, "gap_type": "direct", "least_direct_gap_eV": 1.78, "sizes_of_the_largest_moments_within_atomic_spheres_μB": {"Ru": 0.51, "O": 0.11}}, "structure": {"cell": {"a": 6.662, "c": 3.118}, "sites": [["Ru", "4j", 0.2281, 0.2352, 0], ["O", "4j", 0.244, 0.9524, 0], ["F", "4j", 0.247, 0.5524, 0]], "relaxed_in": "r²SCAN", "starting_structure": "a calculated one from the Alexandria database"}, "ground_state": {"method": "r²SCAN", "program": "dft", "energy_above_hull_meV_per_atom": 72, "band_gap_eV": 0.35, "magnetic_order": "antiferromagnetic"}, "notes_on_the_results": {"notes": ["The remaining notes are on the crystal's structure and ground state.", "The ground state leaves out spin–orbit coupling, which is strong on Ru, and can change or remove the moments, and with them the order and any gap."]}, "run_times": {"this_property": ["HSE06 single point with band energies (24 atoms, 32 k-points, bands at 1 k-point, spin-polarised): 34 s on 16 vCPUs (AMD EPYC)."]}}